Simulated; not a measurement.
{"formula": "ScMgZrIr", "space_group": "F-43m", "property": "plasma frequency and Fermi velocity", "method": {"name": "r²SCAN", "program": "The DFT code and BoltzTraP2 26.3.1", "known_error": "In our tests on 28 metals, its plasma frequencies missed the measured ones by 13% in the median and were mostly too high, most of all in the magnets Fe and FeSn, at 1.7 and 2.6 times the measured."}, "notes": ["BoltzTraP2 interpolated the bands from 1440 irreducible k-points. The sums over the Fermi surface are at 300 K, without spin–orbit coupling. The plasma frequency is Drude's, unscreened. All electrons are taken to have one mean free path λ, which isn't calculated. Correlations that make electrons heavier are left out."], "caution": "Some of these results are doubtful; see the notes after them.", "structure": {"cell": {"a": 6.701}, "sites": [["Sc", "4a", 0, 0, 0], ["Mg", "4c", 0.25, 0.25, 0.25], ["Zr", "4b", 0.5, 0.5, 0.5], ["Ir", "4d", 0.75, 0.75, 0.75]], "relaxed_in": "r²SCAN", "starting_structure": "a calculated one from the Open Quantum Materials Database"}, "values": {"plasma_frequency_eV": 0.94, "rms_fermi_velocity_1e5_m_per_s": 2.17, "resistivity_times_mean_free_path_1e-16_ohm_m2": 131}, "ground_state": {"method": "r²SCAN", "program": "dft", "energy_above_hull_meV_per_atom": 95, "magnetic_order": "none"}, "notes_on_the_results": {"notes": ["On their own k-mesh, these sums have 0.14 states per eV and atom at the Fermi level.", "In this method it has few carriers, whose number rests on a slight overlap of the bands, so these figures are only rough.", "The remaining notes are on the crystal's structure and ground state.", "The ground state's bands, in r²SCAN, touch or overlap only slightly, and that functional can close a real gap."]}, "run_times": {"this_property": ["r²SCAN single point with band energies, 8 runs (4 atoms, 9×9×9 k-mesh): from 11 s (bands at 220 k-points) to 25 s (bands at 624 k-points) on 4 vCPUs (Intel Xeon), summing to 2.5 min.", "r²SCAN single point with band energies (4 atoms, 9×9×9 k-mesh, bands at 1,440 k-points): 18 s on 16 vCPUs (Intel Xeon).", "BoltzTraP2, band interpolation and Boltzmann transport, 5 runs (4 atoms, 4 bands): from 4 s (45 irreducible k-points) to 41 s (1,440 irreducible k-points) on 4 vCPUs (AMD EPYC), summing to 63 s.", "Together these used 19 vCPU-minutes."]}}